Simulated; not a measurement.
{"formula": "Mg2(AsO4)F", "space_group": "Cc", "property": "spontaneous polarisation and its reversal", "method": {"name": "r²SCAN, by the Berry phase along a path from a relaxed non-polar structure, at 0 K", "program": "The DFT code, with our own scripts for that structure, the path, the branch and the barrier", "known_error": "In our tests on 22 ferroelectric phases, the polarisation at 0 K was typically 28% from the one measured at finite temperature and usually too high, by half or more in all five with barriers under 5 meV per atom. At worst it was 6.6 times the measured one in SrBi₂Ta₂O₉ and 3.5 times in Sn₂P₂S₆, or 1.9 and 2.3 times other published values, which we took up only after seeing those misses. No measurement tests the barrier or the field."}, "notes": ["The polarisation is the change from the reference, a non-polar structure halfway to the reversed crystal, on the one branch that the Berry phase follows over 6 points of a path from there to the crystal, which are interpolated and not relaxed. It is the charge that this route carries, and one that moves other atoms, or turns whole molecules, can give another size or the opposite sign.", "The components add as vectors along the cell's oblique axes, and so aren't projections.", "The reference was relaxed with its symmetry held, and is given with its own axes, origin and order of sites.", "The reference is the top of the path. Another route could be easier.", "The ideal field comes from the path's steepest slope of the energy against the polarisation, with the whole crystal turning over at once. Real crystals switch at far lower fields, by moving the walls between domains, if they don't break down first.", "Of six far references that were found, DFT was given only the one that a learned potential, PET-OMat, chose after relaxing each itself. No value here is the potential's.", "References were sought only in the crystal's primitive cell. An antipolar order that needs a larger cell wasn't tried, and could lie far lower, even below the crystal.", "The remaining notes are on the crystal's structure and ground state.", "The gap in r²SCAN is typically 20 to 30% too narrow, by our tests."], "caution": "Some of these results are doubtful; see the notes after them.", "values": {"spontaneous_polarisation_μC_per_cm2": 11.1, "switching_barrier_upper_bound_meV_per_atom": 9.3, "polar_well_depth_upper_bound_meV_per_atom": 9.3, "ideal_switching_field_upper_bound_MV_per_cm": 18.0, "its_components_along_the_axes_μC_per_cm2": {"a": 9.9, "c": 11.1}, "quanta_between_branches_μC_per_cm2": {"a": 55.8, "c": 42.4}, "shifts_along_the_polarisation_Å": {"Mg1": 0.49, "Mg2": 0.44, "Mg3": 0.44, "Mg4": 0.59, "As1": 0.43, "As2": 0.48, "O1": 0.46, "O2": 0.45, "O3": 0.43, "O4": 0.45, "O5": 0.46, "O6": 0.41, "O7": 0.41, "O8": 0.5, "F1": -0.04, "F2": 0.04}, "reference_band_gap_eV": 4.91, "reference_energy_above_the_crystal_meV_per_atom": 9.3, "reference_structure": {"space_group": "C2/c", "cell": {"a": 13.165, "b": 6.552, "c": 9.883, "beta": 117.6}, "sites": [["Mg", "8f", 0.0599, 0.2185, 0.0149], ["Mg", "8f", 0.152, 0.3854, 0.3631], ["As", "8f", 0.1757, 0.1059, 0.8099], ["O", "8f", 0.0728, 0.0467, 0.6344], ["O", "8f", 0.1302, 0.3058, 0.8752], ["O", "8f", 0.1965, 0.0872, 0.4321], ["O", "8f", 0.2022, 0.3382, 0.1983], ["F", "8f", 0.016, 0.3748, 0.393]]}}, "structure": {"cell": {"a": 12.986, "b": 6.497, "c": 9.868, "beta": 116.37}, "sites": [["Mg", "4a", 0, 0.1089, 0], ["Mg", "4a", 0.0879, 0.2513, 0.344], ["Mg", "4a", 0.2034, 0.2909, 0.8787], ["Mg", "4a", 0.3091, 0.1168, 0.2389], ["As", "4a", 0.3185, 0.3903, 0.6727], ["As", "4a", 0.4697, 0.1002, 0.058], ["O", "4a", 0.0142, 0.1993, 0.4907], ["O", "4a", 0.0681, 0.4585, 0.7333], ["O", "4a", 0.2144, 0.4453, 0.4985], ["O", "4a", 0.2738, 0.1883, 0.7412], ["O", "4a", 0.3411, 0.4188, 0.2981], ["O", "4a", 0.3425, 0.1556, 0.0604], ["O", "4a", 0.4403, 0.3374, 0.6604], ["O", "4a", 0.452, 0.0942, 0.4368], ["F", "4a", 0.1111, 0.0734, 0.9058], ["F", "4a", 0.1495, 0.1596, 0.1987]], "relaxed_in": "r²SCAN", "starting_structure": "a guess, made by putting other elements into another crystal's structure, and relaxing or resizing it with learned potentials"}, "ground_state": {"method": "r²SCAN", "program": "dft", "energy_above_hull_meV_per_atom": 0, "magnetic_order": "none"}, "notes_on_the_results": {"notes": ["The shifts of the crystal's sites run from the reference to the crystal, and are measured from the mean of the F atoms. The largest shift in any direction is 0.65 Å, of Mg.", "The path has a gap at every point that was calculated.", "The search went on to far references, which take a large shear, or a shift of over 1.2 Å for some atom or 0.56 Å as a root mean square. Their paths' values are printed only for comparison, since a real crystal may well not switch by so long a route.", "A far one, in space group C2/m, lies 264 meV per atom above the crystal. Its unrelaxed path's barrier is 505 meV per atom, and it carries 11.1 μC/cm²."]}, "run_times": {"this_property": ["r²SCAN relaxation, 3 runs (32 atoms, 30 k-points): from 17 s (7 steps) to 26 s (12 steps) on 16 vCPUs (Intel Xeon), summing to 65 s.", "r²SCAN single point, 3 runs: from 19 s (32 atoms, 120 k-points) to 31 s (32 atoms, 108 k-points) on 16 vCPUs (Intel Xeon), summing to 69 s.", "r²SCAN single point with band energies, 3 runs: from 11 s (32 atoms, 30 k-points, bands at 10 k-points) to 33 s (32 atoms, 30 k-points, bands at 77 k-points) on 16 vCPUs (Intel Xeon), summing to 58 s.", "r²SCAN single point with band energies (16 atoms, 60 k-points, bands at 41 k-points): 17 s on 4 vCPUs (Intel Xeon).", "r²SCAN single point with Berry-phase polarisation, 18 runs (32 atoms): from 15 s (4×4×4 k-mesh) to 49 s (5×5×5 k-mesh) on 16 vCPUs (Intel Xeon), summing to 10 min.", "The learned potential PET-OMat, screening of polarisation-switching paths (32 atoms, 6 paths): 44 s on 4 vCPUs (Intel Xeon).", "Together these used 3.6 vCPU-hours."]}}